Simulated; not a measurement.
{"formula": "Mg4ZnSe5", "space_group": "R3m", "property": "second-order optical susceptibility", "method": {"name": "r²SCAN perturbation theory to third order, for the electrons at low frequency with the ions held, on the structure from r²SCAN+rVV10", "program": "The DFT code, with our own scripts for the figures over directions", "known_error": "In our tests on 17 crystals with gaps over 1.5 eV in r²SCAN, a main entry was typically 15% from the one measured with infrared light and at worst 3 times it, in NaNO₂, and small entries were far rougher."}, "notes": ["The response has local fields but no excitons, and keeps r²SCAN's own gap, which is about 2.6 eV on its k-mesh, though a mesh can miss the band edges.", "d is half of χ⁽²⁾, in Voigt's notation with x along a and z along c. Symmetry, and Kleinman's at low frequency, gives the entries that aren't listed, and all change sign in the inverted crystal.", "A powder's d is Kurtz and Perry's root mean square over orientations, which ignores phase matching. The largest d is a size, without its sign.", "The remaining notes are on the crystal's structure and ground state.", "The gap in r²SCAN+rVV10 is typically 20 to 30% too narrow, by our tests."], "structure": {"cell": {"a": 4.146, "c": 50.966}, "sites": [["Mg", "3a", 0, 0, 0], ["Mg", "3a", 0, 0, 0.1979], ["Mg", "3a", 0, 0, 0.4011], ["Mg", "3a", 0, 0, 0.5989], ["Zn", "3a", 0, 0, 0.7994], ["Se", "3a", 0, 0, 0.1475], ["Se", "3a", 0, 0, 0.3508], ["Se", "3a", 0, 0, 0.5486], ["Se", "3a", 0, 0, 0.7514], ["Se", "3a", 0, 0, 0.9497]], "relaxed_in": "r²SCAN+rVV10", "starting_structure": "a calculated one from the Alexandria database"}, "values": {"powder_d_pm_per_V": 5.55, "largest_d_with_pump_and_harmonic_polarised_alike_pm_per_V": 8.11, "light_polarised_for_that_d": "at θ = 72° from z and φ = −30° from x", "d_pm_per_V": {"d22": 6.28, "d33": -5.46, "d31": 3.42}, "refractive_indices_for_light_polarised": {"across c": 2.164, "along c": 2.132}, "miller_ratio_pm_per_V": 0.115}, "ground_state": {"method": "r²SCAN+rVV10", "program": "dft", "energy_above_hull_meV_per_atom": 30, "magnetic_order": "none"}, "notes_on_the_results": {"notes": ["Miller's ratio is the powder's d over the cube of the mean linear susceptibility. The run bounds its own numerical error at 0.01 pm/V in an entry of d."]}, "run_times": {"this_property": ["r²SCAN DFPT Raman tensors and χ⁽²⁾ with their ground state (10 atoms, 49 k-points, 392-point k-mesh for the density and further k-points of its own for the field's response): 4.6 min on 16 vCPUs (AMD EPYC)."]}}